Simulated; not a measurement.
{"formula": "Cd3AsIBr2", "space_group": "Pm", "property": "relaxed structure and formation energy", "method": {"name": "r²SCAN+rVV10", "program": "dft"}, "notes": ["The values with spin–orbit coupling rest on a further run, with no atom moved. All the others leave it out.", "The hull is built from a list of measured and predicted phases of these elements, in the same method. Most of those were relaxed by a learned potential and then loosely by DFT, which in a few left the potential's cell as it was.", "A label such as Cd1 counts that element's sites, in the structure's order.", "Our list of phases has no other structure of this formula, so none was compared.", "The gap in r²SCAN+rVV10 is typically 20 to 30% too narrow, by our tests."], "caution": "Some of these results are doubtful; see the notes after them.", "values": {"formation_energy_eV_per_atom": -0.626, "energy_above_hull_meV_per_atom": 34, "cohesive_energy_eV_per_atom": 2.26, "band_gap_eV": 1.24, "gap_is_direct": true, "least_direct_gap_eV": 1.24, "density_g_per_cm3": 5.11, "volume_Å3_per_atom": 32.44, "magnetic_order": "none", "formation_energy_with_spin_orbit_eV_per_atom": -0.62, "band_gap_with_spin_orbit_eV": 1.24, "least_direct_gap_with_spin_orbit_eV": 1.24, "dimensions_of_bonding": 3, "is_polar": true, "nearest_neighbours_Å": {"Cd–As": 2.54, "Cd–Br": 2.71, "Cd–I": 2.77}, "neighbours": {"Cd1 and Cd2": "1 As at 2.54 to 2.55 Å, 1 I at 2.77 to 2.83 Å and 2 Br at 2.79 to 2.83 Å [CdAsIBr₂, with angles of 99 to 142°]", "Cd3": "2 As at 2.54 Å and 2 Br at 2.71 and 2.90 Å [CdAs₂Br₂, with angles of 92, 100, 114 and 126°]", "As": "4 Cd (3 at 2.54 and 1 at 2.55 Å)", "I": "2 Cd at 2.77 and 2.83 Å (88° apart)", "Br1": "3 Cd (1 at 2.71 and 2 at 2.83 Å)", "Br2": "3 Cd (2 at 2.79 and 1 at 2.90 Å)"}, "shortest_distances_of_other_pairs_Å": {"Cd–Cd": 3.82}, "lowest_mixture_of_other_formulas": [{"formula": "Cd4As2I3", "space_group": "Pa-3", "share_of_atoms": 0.429, "formation_energy_eV_per_atom": -0.448, "structure_is_from": "the Materials Project"}, {"formula": "CdBr2", "space_group": "P6_3mc", "share_of_atoms": 0.321, "formation_energy_eV_per_atom": -1.048, "structure_is_from": "the Materials Project"}, {"formula": "Cd4As2Br3", "space_group": "Pa-3", "share_of_atoms": 0.214, "formation_energy_eV_per_atom": -0.61, "structure_is_from": "the Materials Project"}, {"formula": "Cd", "share_of_atoms": 0.036}], "energy_above_that_mixture_meV_per_atom": 34}, "structure": {"cell": {"a": 7.165, "b": 4.534, "c": 7.121, "beta": 101}, "sites": [["Cd", "1a", 0, 0, 0], ["Cd", "1a", 0.5337, 0, 0.2027], ["Cd", "1b", 0.1478, 0.5, 0.4541], ["As", "1a", 0.2218, 0, 0.3243], ["I", "1a", 0.6185, 0, 0.8304], ["Br", "1b", 0.1384, 0.5, 0.8329], ["Br", "1b", 0.7367, 0.5, 0.3505]], "relaxed_in": "r²SCAN+rVV10", "before_relaxation": {"source": "a calculated one, made by putting other elements into a structure from the Materials Project or the Crystallography Open Database and relaxing it with the learned potential PET-OMat", "space_group": "Pm", "cell": {"a": 7.431, "b": 4.581, "c": 7.566, "beta": 91.71}, "sites": [["Cd", "1a", 0, 0, 0], ["Cd", "1a", 0.4875, 0, 0.2563], ["Cd", "1b", 0.0457, 0.5, 0.4392], ["As", "1a", 0.1448, 0, 0.3142], ["I", "1a", 0.627, 0, 0.9093], ["Br", "1b", 0.111, 0.5, 0.8077], ["Br", "1b", 0.655, 0.5, 0.4121]]}}, "notes_on_the_results": {"notes": ["DFT reaches this structure both by itself and after a learned potential has taken the relaxation's first steps. No distortion of lower symmetry was looked for, except any that an order of spins or orbitals brings, so the crystal may be unstable against one.", "The crystal's relaxation moved far from the starting structure.", "Through their 1 As, 1 I and 2 Br, Cd1 and Cd2 each share corners with 8 Cd (Cd–As/I/Br–Cd 88 to 122°). Through its 2 As and 2 Br, Cd3 shares corners with 10 Cd (Cd–As/Br–Cd 101 to 126°).", "The formation energy is relative to hcp Cd, grey As, solid I₂ and solid Br₂.", "No moments survive from a start with parallel spins.", "The band gap is direct, at Γ."], "on_the_method": {"known_error": "On compounds with a large volume per atom in our tests, it missed measured formation enthalpies by 0.06 eV per atom and volumes by 1.7% on average. Its competing phases and elements may have used any of our builds. Put on one zero, their energies agreed within 0.13 meV per atom in nine of ten, but about one magnetic run in fifty ended in another state."}}, "run_times": {"relaxation_and_ground_state": ["The learned potential PET-MAD, first guess at the structure, which DFT may not use (7 atoms): 21 s on 4 vCPUs (Intel Xeon).", "r²SCAN+rVV10 single point, 4 runs (7 atoms): from 12 s (32 k-points) to 54 s (168 k-points) on 4 vCPUs (Intel Xeon), summing to 2.0 min.", "r²SCAN+rVV10 relaxation, 4 runs (7 atoms): from 20 s (32 k-points, 2 steps) to 41 s (40 k-points, 8 steps) on 4 vCPUs (Intel Xeon), summing to 2.0 min.", "r²SCAN+rVV10 single point with band energies (7 atoms, 50 k-points, bands at 111 k-points): 7 s on 16 vCPUs (AMD EPYC).", "r²SCAN+rVV10 single point with band energies (7 atoms, 50 k-points, bands at 12 k-points): 16 s on 4 vCPUs (Intel Xeon).", "r²SCAN+rVV10+SOC single point with band energies (7 atoms, 32 k-points, bands at 12 k-points): 13 s on 16 vCPUs (Intel Xeon).", "Together these used 24 vCPU-minutes."]}}